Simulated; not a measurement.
{"formula": "Fr2PoCl6", "space_group": "Fm-3m", "property": "spin–orbit splittings at the band edges", "method": {"name": "r²SCAN with spin–orbit coupling", "program": "dft", "known_error": "In our tests on 11 semiconductors with no atom heavier than tellurium, r²SCAN's split-off energies were typically 5% under the measured ones (in Carrier and Wei, arXiv:cond-mat/0403409), while its gaps are usually too narrow, and its spin splittings have had only one test against measurement (Sakano et al., arXiv:1205.3005)."}, "notes": ["The bands, and so the gap, were made self-consistent with spin–orbit coupling, with no atom moved.", "The crystal has an inversion, which with time reversal keeps every level twofold, so no band's spins are split.", "The remaining notes are on the crystal's structure and ground state.", "Nearly all the compounds of Fr and Po from which the hull is built are copies of like elements' compounds, so a missing competing phase is likelier than usual.", "Without spin–orbit coupling, the gap in r²SCAN+rVV10 of a compound of Pb, Bi or Po can be far wider than the real one, as it is in PbTe and Bi₂Te₃.", "With spin–orbit coupling a gap in r²SCAN+rVV10 is usually too narrow, so it needn't be nearer the real one than the gap without."], "values": {"r²SCAN_gap_without_the_coupling_eV": 3.58, "r²SCAN_gap_with_the_coupling_eV": 2.51, "valence_top_at": "W", "conduction_bottom_at": "Γ", "valence_spin_splitting_meV": 0, "valence_spin_splitting_coefficient_α_eV_Å": 0, "conduction_spin_splitting_meV": 0, "conduction_spin_splitting_coefficient_α_eV_Å": 0}, "structure": {"cell": {"a": 10.579}, "sites": [["Fr", "8c", 0.25, 0.25, 0.25], ["Po", "4a", 0, 0, 0], ["Cl", "24e", 0.2469, 0, 0]], "relaxed_in": "r²SCAN+rVV10", "starting_structure": "a guess, made by putting other elements into another crystal's structure, with its cell estimated from like compounds, by learned potentials and a fit to DFT's volumes"}, "ground_state": {"method": "r²SCAN+rVV10", "program": "dft", "energy_above_hull_meV_per_atom": 0, "magnetic_order": "none"}, "notes_on_the_results": {"notes": ["Without the coupling, the conduction edge at L has three levels within 885 meV. With it, the second pair of levels there lies 1.94 eV higher than the first, and the third 2.46 eV higher. The closest fit to one threefold level has a split-off energy of 2.06 eV. That doesn't count as a value, since levels so far apart may be unrelated, and fit by chance.", "Without the coupling, the valence edge isn't a threefold level that lies clear of the other bands, so it gets no split-off energy."]}, "run_times": {"this_property": ["r²SCAN single point, 2 runs (9 atoms): 7 s (3×3×3 k-mesh) and 12 s (5×5×5 k-mesh) on 4 vCPUs (Intel Xeon).", "r²SCAN single point with band energies, 2 runs (9 atoms, 3×3×3 k-mesh): 12 s (bands at 13 k-points) and 15 s (bands at 22 k-points) on 4 vCPUs (Intel Xeon).", "r²SCAN+SOC single point with band energies (9 atoms, 3×3×3 k-mesh, with a search for the band edges over many further k-points): 77 s on 16 vCPUs (Intel Xeon).", "Together these used 24 vCPU-minutes."]}}